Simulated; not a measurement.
{"formula": "CsCdBr3", "space_group": "Pm-3m", "property": "band gap under pressure", "method": {"name": "r²SCAN+rVV10, from cells of slightly less and more volume with the shape and atoms relaxed, at 0 K", "program": "dft", "known_error": "In our tests of r²SCAN on nine mostly stiff crystals without moments, the gap's dE/d ln V was on average 1.0 eV from the measured one and its dE/dP 7 meV per GPa, though a soft crystal's error per GPa can be many times that."}, "notes": ["The remaining notes are on the crystal's structure and ground state.", "A real form can lie above another if it is made at high pressure or temperature. DFT can also misrank two forms, as r²SCAN puts rutile above anatase, and hcp Co above bcc.", "The gap of a halide in r²SCAN+rVV10 is typically 25 to 35% too narrow, by our tests."], "caution": "The crystal's structure or ground state is in some doubt; see the notes after the results.", "values": {"gap_slope_with_pressure_meV_per_GPa": 40.5, "gap_slope_with_log_volume_eV": -1.3, "least_direct_gap_slope_with_log_volume_eV": -3.43, "hydrostatic_bulk_modulus_GPa": 32.0}, "structure": {"cell": {"a": 5.494}, "sites": [["Cs", "1a", 0, 0, 0], ["Cd", "1b", 0.5, 0.5, 0.5], ["Br", "3c", 0, 0.5, 0.5]], "relaxed_in": "r²SCAN+rVV10", "starting_structure": "a calculated one from the Materials Project"}, "ground_state": {"method": "r²SCAN+rVV10", "program": "dft", "energy_above_hull_meV_per_atom": 18, "band_gap_eV": 1.45, "magnetic_order": "none"}, "notes_on_the_results": {"notes": ["With 2% less and more volume (steps of 0.02 in ln V), and the shape and atoms relaxed, the pressure changes by +0.67 and −0.61 GPa, which is a bulk modulus of 32.0 GPa.", "The r²SCAN+rVV10 gap changes by +23 meV when squeezed and by −29 meV when stretched, so dE/d ln V is −1.30 eV and dE/dP is 40.5 meV per GPa.", "The least direct gap changes by +69 meV when squeezed and by −68 meV when stretched, so its dE/d ln V is −3.43 eV and its dE/dP is 107.0 meV per GPa.", "The remaining notes are on the crystal's structure and ground state.", "The crystal lies 18 meV per atom above another structure of this formula, one from the Materials Project in space group P6_3/mmc."]}, "run_times": {"this_property": ["r²SCAN+rVV10 relaxation in a fixed cell, 3 runs (5 atoms, 256 k-points, 1 step): 8 to 9 s each on 4 vCPUs (AMD EPYC), summing to 26 s.", "r²SCAN+rVV10 single point with band energies, 3 runs (5 atoms, 54 k-points, bands at 18 k-points): 6 to 7 s each on 4 vCPUs (AMD EPYC), summing to 20 s.", "Together these used 3.1 vCPU-minutes."]}}